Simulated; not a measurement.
{"formula": "La2MgIn5", "space_group": "I4/mmm", "property": "optical response and colour of a metal", "method": {"name": "r²SCAN", "program": "dft", "known_error": "In our tests on 21 metals, its reflectance near 633 nm missed the measured one by 4 percentage points in the median, but by 19 to 28 in copper, TiN and AuAl₂, and in an earlier test by 38 in VN."}, "notes": ["The spectrum is that of independent particles, without local fields or spin–orbit coupling. The free electrons' damping isn't calculated, but taken as 0.1 eV. The transitions between bands are smeared by 0.1 eV, and their lifetimes, which would smooth peaks and dips, are left out.", "A reflectance is a flat surface's at normal incidence, and the colour is that of its mirror reflection in daylight. They and ε are means over polarisations. The film is free-standing and has that mean ε, and the sunlight is AM1.5G. The sphere is far smaller than the wavelength, and a value for a range is a mean over photon energy.", "r²SCAN misplaces the f levels of La, so the transitions from or to them are unreliable.", "The lowest plasmon is taken as the first energy at which ε₁ rises through zero with an ε₂ under 2, or under 5 if that zero is sharp. The strongest peak of energy loss can lie far higher. Over 8 eV ε₁ often grazes zero, so the plasmon can be many eV wide, and another zero could have counted. Its energy hasn't been tested against measurement."], "values": {"unscreened_plasma_energy_of_free_electrons_eV": 4.68, "least_unscreened_plasma_energy_over_polarisations_eV": 4.56, "polarisation_of_plasmon_and_onset": "none, as they are those of the mean ε", "lowest_plasmon_eV": 11.77, "interband_onset_eV": null, "reflectance_percent": {"450 nm": 66, "550 nm": 72, "633 nm": 73, "650 nm": 73}, "permittivity_at_633_nm": {"ε1": -18, "ε2": 22}, "interband_ε2": {"0.5 eV": 31, "0.75 eV": 26, "1 eV": 42, "1.25 eV": 62, "1.5 eV": 45, "2 eV": 21, "3 eV": 7.0, "5 eV": 8.5}, "plasmonic_quality_−ε1/ε2_at_633_nm": 0.83, "colour_CIELAB": {"L*": 88, "a*": -2, "b*": 6, "C*": 6}, "sunlight_absorbed_by_an_opaque_piece_percent": 31, "daylight_through_a_10_nm_film_percent": 23, "width_of_hyperbolic_range_eV": 0.0, "absorption_of_a_small_sphere_in_water_um2_per_um3": {"400 to 700 nm": 19, "700 to 1350 nm": 2.8}, "mean_interband_ε2_from_800_to_2500_nm": 42}, "structure": {"cell": {"a": 6.75, "c": 9.428}, "sites": [["La", "4c", 0, 0.5, 0], ["Mg", "2a", 0, 0, 0], ["In", "2b", 0, 0, 0.5], ["In", "8f", 0.25, 0.25, 0.25]], "relaxed_in": "r²SCAN", "starting_structure": "a calculated one from the Alexandria database"}, "ground_state": {"method": "r²SCAN", "program": "dft", "energy_above_hull_meV_per_atom": 24, "magnetic_order": "none"}, "notes_on_the_results": {"notes": ["The free electrons' plasma energy is 4.68 eV (4.7 across c and 4.6 along c). The mean ε₁ first rises through zero at 0.77 eV, but with an ε₂ of 31 that is too damped to count as a plasmon. The lowest zero that is sharp, or has little loss, is the plasmon at 11.77 eV.", "Up to 8 eV, the mean ε₂ of the transitions between bands has local peaks of 62 at 1.2 eV and 9.4 at 4.7 eV. It is already over 1 at 0.3 eV, the lowest energy that is looked at, so no onset is given. A clear window, in which it stays under 1 just above the plasmon, is looked for only where the plasmon lies under 5 eV.", "Between 0.5 and 5 eV, a small sphere of it in water absorbs with its most prominent peak at 3.68 eV, where its cross-section for each volume is 62 μm² per μm³ and ε is −1.9 + 5.6i. The sphere's plasmon needs ε₁ near −3.5 and a small ε₂.", "From 3.96 eV to 4.05 eV, ε₁ is negative for one polarisation and positive for another. But to count as hyperbolic it has to be larger in size than ε₂ in both, and no such range is 0.05 eV wide. Within that stretch it comes nearest at 3.97 eV, where ε is −0.22 + 6.9i across c and 0.17 + 5.9i along c."]}, "run_times": {"this_property": ["r²SCAN single point with independent-particle optics (8 atoms, 7×7×7 k-mesh, 134 bands, k·p interpolation between the k-points): 70 s on 4 vCPUs (AMD EPYC)."]}}